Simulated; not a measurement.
{"formula": "BaPd(PO4)2", "space_group": "R-3", "property": "elastic stiffness", "method": {"name": "r²SCAN, from the stresses under strains of about 1% with the atoms relaxed, at 0 K", "program": "dft", "known_error": "In our tests of r²SCAN on semiconductors and insulators without moments, the bulk modulus was typically 6% from the measured one (167 crystals), and the shear modulus 4%, mostly too high (57)."}, "notes": ["The constants are the independent ones, in Voigt's notation, with x along a and y in the plane of a and b.", "The first three moduli are a polycrystal's, as Hill's means of Reuss's and Voigt's bounds, and they give the sound speeds and the Debye temperature. The hydrostatic bulk modulus is a single crystal's, in the limit of zero pressure. The minimum conductivity is Cahill's estimate of what vibrations alone would carry in the same solid fully disordered, at high temperature, and isn't the crystal's.", "An elastically stable crystal can still have unstable vibrations.", "The remaining notes are on the crystal's structure and ground state.", "In our tests on compounds of Rh, Ir, Pd, Pt or Au with oxygen or a halogen, the gap in r²SCAN was typically 30 to 50% narrower than HSE06's, which may itself be too wide."], "values": {"bulk_modulus_GPa": 69.2, "shear_modulus_GPa": 47.6, "young_modulus_GPa": 116, "poisson_ratio": 0.22, "elastically_stable": true, "elastic_constants_GPa": {"C11": 166, "C12": 37.7, "C13": 46.0, "C33": 73.5, "C44": 57.3, "C14": 25.5, "C15": 3.9}, "density_g_per_cm3": 4.75, "hydrostatic_bulk_modulus_GPa": 64.4, "bulk_modulus_bounds_GPa": [64.4, 74.0], "shear_modulus_bounds_GPa": [41.1, 54.2], "universal_anisotropy_index": 1.8, "bulk_over_shear_modulus": 1.45, "young_moduli_along_x_y_z_GPa": [123, 123, 52.8], "linear_compressibilities_along_x_y_z_per_TPa": [2.55, 2.55, 10.4], "longitudinal_sound_speed_km_per_s": 5.28, "transverse_sound_speed_km_per_s": 3.17, "mean_sound_speed_km_per_s": 3.5, "debye_temperature_K": 448, "minimum_lattice_thermal_conductivity_W_per_m_K": 1.2}, "structure": {"cell": {"a": 4.775, "c": 23.017}, "sites": [["Ba", "3a", 0, 0, 0], ["Pd", "3b", 0, 0, 0.5], ["P", "6c", 0, 0, 0.2383], ["O", "6c", 0, 0, 0.3044], ["O", "18f", 0.0143, 0.3653, 0.8853]], "relaxed_in": "r²SCAN", "starting_structure": "a calculated one from the Alexandria database"}, "ground_state": {"method": "r²SCAN", "program": "dft", "energy_above_hull_meV_per_atom": 2, "magnetic_order": "none"}, "run_times": {"this_property": ["r²SCAN relaxation in a fixed cell for the elastic constants, 5 runs (12 atoms, 108 k-points): from 6 s (2 steps) to 19 s (5 steps) on 16 vCPUs, summing to 61 s."]}}